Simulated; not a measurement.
{"formula": "LaMg6In4", "space_group": "P-6m2", "property": "Bader charges", "method": {"name": "r²SCAN, with Bader's analysis of the density", "program": "our DFT code", "known_error": "In our tests on over 100 crystals, our DFT code's and VASP's mean charges of an element differed by 0.01 e in the median, and by about 0.3 e at most, in perchlorates, where our DFT code's match a calculation with all the electrons."}, "notes": ["Sites are numbered by element in the order of the structure's list, and are given only where an element's atoms differ by 0.05 e or more.", "A Bader charge is not an oxidation state: in a salt it's usually smaller, and in an alloy it also counts how the atoms share the space.", "Our own script averages the atoms' charges, and gives any maximum of the density on a bond between two like atoms of a non-metal or metalloid to those atoms.", "Electrons between the atoms, as in an electride, count as an atom's unless the density has a maximum there."], "values": {"mean_charges_e": {"La": 1.38, "Mg": 1.4, "In": -2.45}, "charges_of_unlike_sites_e": {"Mg1": 1.43, "Mg2": 1.37, "In1": -3.31, "In2": -2.16}, "mean_basin_volumes_Å3": {"La": 29.1, "Mg": 8.5, "In": 47.8}}, "structure": {"cell": {"a": 8.254, "c": 4.594}, "sites": [["La", "1a", 0, 0, 0], ["Mg", "3j", 0.5342, 0.4658, 0], ["Mg", "3k", 0.2065, 0.7935, 0.5], ["In", "1c", "1/3", "2/3", 0], ["In", "3k", 0.8055, 0.1945, 0.5]], "relaxed_in": "r²SCAN", "starting_structure": "a calculated one from the Alexandria database"}, "ground_state": {"method": "r²SCAN", "program": "our DFT code", "energy_above_hull_meV_per_atom": 41, "magnetic_order": "none"}, "run_times": {"this_property": ["Our DFT code, r²SCAN single point with Bader charges (11 atoms, 396 k-points): 36 s on 4 vCPUs (AMD EPYC)."]}}